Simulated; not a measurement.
{"formula": "TlHg2InCl4", "space_group": "P1", "property": "spin–orbit splittings at the band edges", "method": {"name": "r²SCAN with spin–orbit coupling", "program": "dft", "known_error": "In our tests on 11 semiconductors with no atom heavier than tellurium, r²SCAN's split-off energies were typically 5% under the measured ones (in Carrier and Wei, arXiv:cond-mat/0403409), while its gaps are usually too narrow, and its spin splittings have had only one test against measurement (Sakano et al., arXiv:1205.3005)."}, "notes": ["The bands, and so the gap, were made self-consistent with spin–orbit coupling, with no atom moved.", "Coordinates of k are in the reciprocal axes of the conventional cell.", "The remaining notes are on the crystal's structure and ground state.", "Without spin–orbit coupling, the gap in r²SCAN+rVV10 of a halide of Tl or Pb is typically about 10% too narrow."], "caution": "The crystal's structure or ground state is in some doubt; see the notes after the results.", "values": {"r²SCAN_gap_without_the_coupling_eV": 1.48, "r²SCAN_gap_with_the_coupling_eV": 1.41, "valence_top_at": "zone-boundary point k = (0, 0, 0.5)", "conduction_bottom_at": "near k = (0, 0.36, −0.03)", "valence_spin_splitting_meV": 0, "valence_spin_splitting_coefficient_α_eV_Å": 0.11, "conduction_spin_splitting_meV": 78, "conduction_spin_splitting_coefficient_α_eV_Å": 0.43}, "structure": {"cell": {"a": 5.826, "b": 6.582, "c": 6.97, "alpha": 80.75, "beta": 62.85, "gamma": 86.77}, "sites": [["Tl", "1a", 0, 0, 0], ["Hg", "1a", 0.2279, 0.6839, 0.6491], ["Hg", "1a", 0.7921, 0.8408, 0.5157], ["In", "1a", 0.3658, 0.4283, 0.1439], ["Cl", "1a", 0.3332, 0.207, 0.4576], ["Cl", "1a", 0.4765, 0.7843, 0.0914], ["Cl", "1a", 0.6349, 0.2895, 0.8216], ["Cl", "1a", 0.9334, 0.4401, 0.1862]], "relaxed_in": "r²SCAN+rVV10", "starting_structure": "a calculated one from the Alexandria database"}, "ground_state": {"method": "r²SCAN+rVV10", "program": "dft", "energy_above_hull_meV_per_atom": 110, "magnetic_order": "none"}, "notes_on_the_results": {"notes": ["Without the coupling, neither edge is a threefold level that lies clear of the other bands, so no split-off energy is given.", "Spins at the valence edge: the band's two branches lie within 1 meV of each other. Near the zone-boundary point k = (0, 0, 0.5) they part by 2αk, with a linear coefficient α of 0.11 eV Å roughly along [2 −1 −3] and next to nothing across it. The spins keep mostly to one axis, along [1 0 0]. Their component along it makes up 96% of their squared length, with each direction of k weighted by its splitting squared. Rashba's pattern makes up 55% of the spins' squared length, with the same weights.", "Spins at the conduction edge: the band's two branches lie 78 meV apart. The edge lies 0.133 Å⁻¹ from the zone-boundary point k = (0, 0.5, 0), where time reversal makes them meet, and 29 meV lower than the band there. Near that point they part by 2αk, with a linear coefficient α of 0.43 eV Å roughly along [2 1 0], 0.34 roughly along [2 −3 −1], and next to nothing at right angles to both. The spins turn the opposite way to k as k goes round the point, in Dresselhaus's pattern. Their component along any one axis makes up at most 62% of their squared length, with each direction of k weighted by its splitting squared. Rashba's pattern makes up 8% of the spins' squared length, with the same weights.", "The remaining notes are on the crystal's structure and ground state.", "The crystal's relaxation moved far from the starting structure."]}, "run_times": {"this_property": ["r²SCAN single point (8 atoms, 48 k-points): 16 s on 4 vCPUs (Intel Xeon).", "r²SCAN single point (8 atoms, 180 k-points): 5 s on 16 vCPUs (AMD EPYC).", "r²SCAN single point with band energies (8 atoms, 48 k-points, bands at 156 k-points): 20 s on 16 vCPUs (Intel Xeon).", "r²SCAN single point with band energies (8 atoms, 48 k-points, bands at 60 k-points): 38 s on 4 vCPUs (Intel Xeon).", "r²SCAN+SOC single point with band energies (8 atoms, 48 k-points, with a search for the band edges over many further k-points): 22 s on 16 vCPUs (AMD EPYC).", "Together these used 16 vCPU-minutes."]}}